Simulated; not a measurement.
{"material": "amorphous Hf₇₆La₁₉Si₅ oxide", "nominal_atomic_percent": {"Hf": 26.16, "La": 6.54, "O": 65.58, "Si": 1.72}, "how_its_cells_were_made": "The learned potential PET-MAD-S 1.6 cooled 6 melts of about 99 atoms (starting temperature 4100 to 4500 K) at 91 to 99 K/ps, with its pressure corrected to DFT's, to 45% of their starting temperature, and then to 300 K in a few ps. VASP, in r²SCAN+rVV10 without spin, then relaxed each glass's atoms and volume at 0 K. Springs kept the hot anions from pairing. So fast a quench leaves more disorder than a real glass has, and the composition may really crystallise or unmix.", "cell": "Number 6 of 6. One cell's values scatter about the glass's.", "atoms_in_the_cell": {"Hf": 26, "La": 6, "O": 65, "Si": 2}, "structure": {"method": "A learned potential's quench, last relaxed in r²SCAN+rVV10 by our DFT code.", "cubic_cell_side_angstrom": 10.844, "positions_angstrom": {"Hf": [[10.14, 10.25, 10.41], [9.88, 6.95, 8.91], [10.15, 8.63, 3.69], [9.89, 2.44, 0.89], [5.81, 0.74, 10.2], [6.26, 0.24, 6.95], [7.07, 4.65, 0.1], [3.63, 2.44, 8.3], [4.55, 5.71, 7.52], [6.66, 3.54, 4.68], [3.96, 1.33, 4.84], [2.02, 6.65, 5.49], [2.63, 10.83, 10.4], [8.19, 8.67, 6.02], [10.17, 5.78, 1.07], [0.4, 1.97, 8.83], [4.27, 2.42, 1.74], [4.67, 9.57, 1.87], [7.16, 7.28, 2.65], [9.89, 5.32, 4.84], [1.25, 3.79, 2.88], [4.46, 8.77, 5.2], [1.98, 7.92, 9.54], [1.49, 3.76, 6.3], [7.68, 5.57, 7.19], [1.31, 0.37, 2.97]], "La": [[9.4, 1.68, 5.51], [6.81, 8.15, 9.89], [2.52, 4.82, 10.41], [7.64, 0.14, 2.86], [4.38, 5.58, 3.22], [1.34, 10.13, 6.93]], "O": [[1.07, 9.05, 2.63], [0.21, 3.41, 4.75], [9.45, 5.32, 7.96], [3.83, 1.83, 10.52], [7.34, 4.16, 8.89], [4.63, 10.42, 3.74], [7.96, 1.81, 7.62], [8.64, 4.02, 1.14], [1.28, 6.45, 1.78], [0.66, 7.95, 8.08], [2.85, 9.5, 8.86], [4.94, 3.02, 3.62], [2.99, 4.12, 1.75], [7.88, 10.73, 5.77], [9.17, 8.62, 10.1], [0.4, 5.47, 6.26], [2.22, 0.99, 8.63], [0.66, 1.22, 10.77], [7.91, 2.26, 3.72], [5.48, 3.82, 0.98], [1.69, 3.51, 8.57], [10.33, 4.89, 2.94], [3.46, 6.66, 9.23], [9.04, 0.55, 0.86], [5.3, 1.44, 8.37], [6.46, 6.41, 0.93], [9.24, 7.27, 2.23], [4.32, 4.17, 8.87], [10.13, 10.68, 3.45], [2.66, 5.34, 6.96], [10.39, 0.08, 8.59], [3.26, 8.12, 1.25], [3.21, 2.57, 6.31], [0.47, 3.99, 0.76], [5.93, 4.63, 6.37], [2.6, 8.51, 6.03], [8.44, 4.05, 5.7], [1.09, 9.42, 10.76], [2.66, 2.05, 3.21], [7.24, 2.17, 10.32], [8.38, 6.65, 5.45], [9.54, 2.78, 9.58], [2.34, 4.81, 4.4], [5.88, 1.78, 5.59], [0.56, 6.41, 10.23], [8.3, 7.69, 7.8], [5.65, 0.84, 1.52], [0.17, 2.05, 2.5], [4.59, 9.99, 10.67], [10.12, 9.16, 5.69], [8.05, 8.78, 3.9], [5.34, 7.96, 3.35], [6.19, 6.45, 8.4], [0.27, 7.04, 4.4], [6.7, 5.38, 3.54], [0.41, 2.01, 6.85], [2.84, 7.45, 3.68], [1.98, 0.25, 4.79], [2.89, 0.04, 1.63], [8.72, 6.09, 10.46], [4.28, 10.7, 6.28], [6.77, 10.33, 8.94], [4.34, 6.73, 5.66], [6.13, 8.96, 6.33], [6.66, 9.08, 1.46]], "Si": [[2.04, 7.76, 2.3], [8.0, 2.67, 8.96]]}}, "density": {"method": "The volume that VASP's r²SCAN+rVV10 gave after the learned potential's quench.", "known_error": "It was 4% from the measured density (root mean square) in 45 oxide glasses and dense films.", "g_per_cm3": 8.56}, "thermal_conductivity": {"method": "Calculated by the harmonic theory of Allen and Feldman, in r²SCAN+rVV10 without spin, by our plane-wave PAW DFT code. That relaxed the cell's atoms again at its volume, to 0.003 eV/Å, and found its force constants by perturbation theory, at 500 eV and Γ. They were interpolated to 4×4×4 wavevectors, with the long-ranged forces of the Born charges. A mode's diffusivity sums its couplings to the others by the heat flux, and we gave that sum's delta function a Gaussian's standard deviation of 1.1 meV, which is four spacings of the lower half of the modes. The modes have Bose–Einstein statistics, and the structure is frozen at every temperature. Anharmonicity, the long free paths of sound waves, any electrons' heat and a film's interfaces are left out.", "known_error": "It usually reads low, and it failed its check on films. For about 55 bulk oxide glasses at room temperature, it gave a median 0.8 of the measured value, and 0.65 to 1.1 for eight in ten. About a quarter of those were measured as diffusivities, which we multiplied by our own heat capacities. For 19 oxide and nitride films the median was 0.8 too, but that range was 0.5 to 1.6, and it predicted the changes between one laboratory's films no better than assuming none. In–Zn and In–Ga–Zn oxides read 0.45 to 0.75, and no oxide of Hf or Zr could be checked. Other temperatures are nearly unchecked, and the cold values can be much lower still, as Si₃N₄'s was at 100 K.", "at_300_k_w_per_m_k": 0.783, "along_x_y_and_z_at_300_k_w_per_m_k": [0.77, 0.828, 0.751], "by_temperature_w_per_m_k": {"100 K": 0.395, "150 K": 0.542, "200 K": 0.651, "250 K": 0.729, "300 K": 0.783, "400 K": 0.85, "500 K": 0.886, "600 K": 0.908}}, "dielectric_response": {"method": "Perturbation theory in r²SCAN+rVV10 by our DFT code, on a shifted 2×2×2 mesh, with the ions' part from the harmonic modes at Γ. One soft mode can dominate that part in a cell.", "known_error": "These weren't themselves checked against measurements. In 356 oxide cells both constants were a median 2% above those of a method in VASP, whose static constant erred by about 25% against measured oxides. That one was 1.6 to 1.8 times too high for five of nine films with much La or Zr, and only 0.4 to 0.6 of the four highest measured constants, those of Nb₂O₅, SrTa₂O₆, LaLuO₃ and a bismuth borate.", "electronic_dielectric_constant": 4.25, "static_dielectric_constant": 19.6, "mean_born_charges_e": {"Hf": 4.9, "La": 4.32, "O": -2.46, "Si": 3.42}}, "run_times": ["r²SCAN+rVV10 relaxation, perturbation theory with a field and Allen–Feldman sums in our DFT code (99 atoms): 894 s on 16 vCPUs (AMD EPYC)."]}